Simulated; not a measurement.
{"material": "Zn(0001) on LaScO₃(010) (orthorhombic perovskite structure)", "family": "metal films on oxides and halides", "design": {"metal": "Zn(0001)", "substrate": "LaScO3(010)"}, "interface": "Zn(0001) on LaScO₃(010) (orthorhombic perovskite structure)", "metal_structure": "hcp", "model": "A clean film on a clean face, at 0 K. It is strained to a common cell with at least six of its atoms to a layer, and never to a smaller one or a multiple of that, even where the two lattices match, so it usually meets the face at many different sites. The work of adhesion is the work to part them, or twice the metal's surface energy if that is less. The contact angle follows from it by the Young–Dupré equation.", "method": "r²SCAN+rVV10 with PAW at 450 eV, in the DFT code. The learned potential PET-MAD searched for the face's reconstruction and the film's placing, and DFT relaxed the lowest that it found, with the ceramic's lower half held and the film's outer layers rigid. There is no dipole correction. The ceramic's surface energy is that of the lowest reconstruction that PET-MAD found in short searches of the face's smallest cell and of larger ones, by r²SCAN+rVV10, with its own PAW datasets and a smooth cutoff centred on 540 eV. It was relaxed on the slab's top, and the underside's share was taken off, so that the value is for a slab with it on both faces. A longer search might lower it. Each material's crystal, the ceramic's surface energy, the metal's and an insulator's band edges were calculated once beforehand, and aren't among this design's timed runs. The crystals and edges are from the DFT code, and a surface energy whose method isn't given above is from the DFT code.", "check_against_measurements": {"summary": "The work of adhesion was compared with published wetting, mostly read at second hand (Harding 1970, Ogino 1973, Li 1992, Gladkikh 2015, and others). Nearly all is of liquid drops, whose works were divided by 0.78, the median ratio of the liquids' measured tensions to the calculated surface energies. On 46 pairs, changes were 0.73 J/m² off, against 0.84 for predicting none, but changes of substrate alone were no better than predicting none, and Fe, Co and Ni on silica came out about 1 J/m² too low. So the least change is supported only for a change of metal. A single contact angle, fitted to all pairs, does better, at 0.60. Pairs that reacted in the laboratory were left out, though some are allowed here, such as Ti on MgO. The angle was not scored, and the height and the barrier are unchecked. Three pairs that were found later, on Y₂O₃ and BaTiO₃, were missed by 0.4 to 0.6 J/m², and leave those figures nearly as they are. Only 16 of the listed crystals were compared, so the rest are unchecked, as are films of Sb, Bi and compounds.", "properties": {"work of adhesion": {"bar": "missed, with an error in a change of 0.73 J/m² where at most 0.45 was allowed, and 73% of signs right where 80% were needed", "least_change_taken_as_resolved": "0.8 J/m²"}}, "failed": {"a work of adhesion's change between two substrates": "an error in a change of 0.68 J/m², against a bar of 0.45 and 0.60 for predicting no change"}}, "warnings": ["This face is polar, so half of its outermost plane was moved to the slab's other side. A real one may be compensated otherwise."], "caution": "Some of these results are doubtful; see the notes after them.", "work_of_adhesion_J_per_m2": null, "work_to_part_J_per_m2": null, "work_to_part_before_sides_relax_J_per_m2": null, "work_to_part_by_PET_MAD_J_per_m2": null, "given_back_as_sides_relax_J_per_m2": null, "contact_angle_degrees": null, "metal_surface_energy_J_per_m2": 0.58, "ceramic_surface_energy_mean_of_both_faces_J_per_m2": 1.75, "first_layer_above_highest_ceramic_atom_angstrom": 2.07, "first_layer_to_nearest_ceramic_atom": {"Zn–Sc": {"least_angstrom": 2.78, "mean_angstrom": 3.37, "film_atoms": 21, "film_atoms_near_the_least": 6, "near_means_within_angstrom": 0.35}, "Zn–O": {"least_angstrom": 1.94, "mean_angstrom": 3.25, "film_atoms": 21, "film_atoms_near_the_least": 4, "near_means_within_angstrom": 0.35}, "Zn–La": {"least_angstrom": 3.31, "mean_angstrom": 4.48, "film_atoms": 21, "film_atoms_near_the_least": 3, "near_means_within_angstrom": 0.35}}, "in_the_top_angstrom_of_a_cell_of_the_bare_face": "1 Sc and 2 O, for the reconstruction under the film", "area_angstrom2": 130.9, "film_principal_strains": [0.0584, -0.0076], "angle_as_laid_between_film_shortest_in_plane_bond_and_face_shortest_repeat_degrees": 11.5, "k_mesh": [3, 2, 1], "electron_barrier_with_HSE06_edges_eV": null, "ceramic_HSE06_gap_on_its_mesh_eV": 5.86, "barrier_range_over_the_middle_atoms_eV": null, "barrier_definition": "The bulk's HSE06 conduction edge, lined up on the electrostatic potential at the slab's middle atoms, less the slab's r²SCAN+rVV10 Fermi level. The range is the span of those atoms' line-ups. That span is between single sites of a thin, relaxed slab, and isn't the mean's error. In 173 test designs the innermost atoms alone moved the mean by at most about 0.25 eV.", "bulk_HSE06_and_r2SCAN_edges_seconds_on_16_CPUs": 309, "crystals": ["LaScO₃ is indexed in Pnma, with a = 5.776 Å, b = 8.071 Å, c = 5.665 Å, as DFT relaxed it. It started from the Crystallography Open Database's entry 1532823, which PET-MAD relaxed first."], "structure_relaxed_by_PET_MAD": {"cell_angstrom": [[5.665, 5.776, 0.0], [-11.329, 11.551, 0.0], [0.0, 0.0, 36.442]], "elements": ["Sc", "Sc", "Sc", "Sc", "O", "O", "O", "O", "O", "O", "O", "O", "La", "La", "La", "La", "La", "La", "La", "La", "O", "O", "O", "O", "O", "O", "O", "O", "O", "O", "O", "O", "O", "O", "O", "O", "Sc", "Sc", "Sc", "Sc", "Sc", "Sc", "Sc", "Sc", "O", "O", "O", "O", "O", "O", "O", "O", "La", "La", "La", "La", "La", "La", "La", "La", "O", "O", "O", "O", "O", "O", "O", "O", "O", "O", "O", "O", "O", "O", "O", "O", "Sc", "Sc", "Sc", "Sc", "Sc", "Sc", "Sc", "Sc", "O", "O", "O", "O", "O", "O", "O", "O", "La", "La", "La", "La", "La", "La", "La", "La", "O", "O", "O", "O", "O", "O", "O", "O", "O", "O", "O", "O", "O", "O", "O", "O", "Sc", "Sc", "Sc", "Sc", "Sc", "Sc", "Sc", "Sc", "O", "O", "O", "O", "O", "O", "O", "O", "La", "La", "La", "La", "La", "La", "La", "La", "O", "O", "O", "O", "O", "O", "O", "O", "O", "O", "O", "O", "O", "O", "O", "O", "Sc", "Sc", "Sc", "Sc", "Zn", "Zn", "Zn", "Zn", "Zn", "Zn", "Zn", "Zn", "Zn", "Zn", "Zn", "Zn", "Zn", "Zn", "Zn", "Zn", "Zn", "Zn", "Zn", "Zn", "Zn", "Zn", "Zn", "Zn", "Zn", "Zn", "Zn", "Zn", "Zn", "Zn", "Zn", "Zn", "Zn", "Zn", "Zn", "Zn", "Zn", "Zn", "Zn", "Zn", "Zn", "Zn", "Zn", "Zn", "Zn", "Zn", "Zn", "Zn", "Zn", "Zn", "Zn", "Zn", "Zn", "Zn", "Zn", "Zn", "Zn", "Zn", "Zn", "Zn", "Zn", "Zn", "Zn", "Zn", "Zn", "Zn", "Zn", "Zn", "Zn", "Zn", "Zn", "Zn", "Zn", "Zn", "Zn", "Zn", "Zn", "Zn", "Zn", "Zn", "Zn", "Zn", "Zn", "Zn"], "positions_angstrom": [[-2.924, 8.755, 5.5], [-2.924, 14.53, 5.5], [2.74, 2.979, 5.5], [2.74, 8.755, 5.5], [-4.271, 7.543, 5.837], [-4.271, 13.319, 5.837], [1.393, 1.767, 5.837], [1.393, 7.543, 5.837], [-3.883, 10.283, 5.894], [-9.547, 10.283, 5.894], [1.782, 4.508, 5.894], [-3.883, 4.508, 5.894], [-2.969, 6.034, 7.429], [-2.969, 11.81, 7.429], [-8.633, 11.81, 7.429], [2.696, 6.034, 7.429], [-5.485, 9.017, 7.424], [-5.485, 14.793, 7.424], [0.179, 3.242, 7.424], [0.179, 9.017, 7.424], [-2.118, 8.45, 7.278], [-7.783, 8.45, 7.278], [-7.783, 14.226, 7.278], [-2.118, 2.675, 7.278], [-0.705, 11.252, 7.501], [-6.37, 11.252, 7.501], [4.959, 5.476, 7.501], [-0.705, 5.476, 7.501], [-4.006, 10.343, 9.017], [-9.67, 10.343, 9.017], [1.659, 4.567, 9.017], [-4.006, 4.567, 9.017], [-4.473, 7.485, 8.992], [-4.473, 13.261, 8.992], [1.191, 1.709, 8.992], [1.191, 7.485, 8.992], [-2.798, 8.665, 9.463], [-8.462, 8.665, 9.463], [-8.462, 14.441, 9.463], [-2.798, 2.889, 9.463], [-0.055, 11.566, 9.402], [-5.719, 11.566, 9.402], [5.61, 5.791, 9.402], [-0.055, 5.791, 9.402], [-1.674, 6.984, 9.883], [-1.674, 12.759, 9.883], [-7.339, 12.759, 9.883], [3.99, 6.984, 9.883], [-1.174, 9.847, 9.923], [-6.839, 9.847, 9.923], [-6.839, 15.623, 9.923], [-1.174, 4.072, 9.923], [-2.785, 11.305, 11.47], [-8.449, 11.305, 11.47], [2.88, 5.53, 11.47], [-2.785, 5.53, 11.47], [-0.055, 8.411, 11.471], [-5.719, 8.411, 11.471], [-5.719, 14.187, 11.471], [-0.055, 2.636, 11.471], [-3.376, 8.834, 11.447], [-3.376, 14.61, 11.447], [2.289, 3.058, 11.447], [2.289, 8.834, 11.447], [-5.114, 5.961, 11.461], [-5.114, 11.737, 11.461], [-10.779, 11.737, 11.461], [0.55, 5.961, 11.461], [-1.158, 9.844, 13.063], [-6.822, 9.844, 13.063], [-6.822, 15.619, 13.063], [-1.158, 4.068, 13.063], [-1.675, 6.956, 13.063], [-1.675, 12.732, 13.063], [-7.339, 12.732, 13.063], [3.99, 6.956, 13.063], [-5.665, 5.776, 13.481], [-5.665, 11.552, 13.481], [0.0, 0.0, 13.481], [-0.0, 5.776, 13.481], [-2.832, 8.664, 13.481], [-8.497, 8.664, 13.481], [2.832, 2.888, 13.481], [-2.832, 2.888, 13.481], [-4.502, 7.473, 13.918], [-4.497, 13.241, 13.938], [1.168, 1.685, 13.932], [1.169, 7.467, 13.925], [-3.999, 10.355, 13.916], [-9.669, 10.35, 13.926], [1.668, 4.582, 13.907], [-3.996, 4.58, 13.91], [-2.876, 6.013, 15.481], [-2.877, 11.792, 15.481], [-8.584, 11.806, 15.503], [2.76, 6.027, 15.487], [-5.605, 8.898, 15.477], [-5.63, 14.679, 15.497], [0.061, 3.138, 15.502], [0.069, 8.905, 15.494], [-2.269, 8.453, 15.5], [-7.954, 8.466, 15.522], [-7.945, 14.234, 15.51], [-2.262, 2.682, 15.514], [-0.544, 11.372, 15.512], [-6.221, 11.36, 15.517], [5.117, 5.566, 15.54], [-0.543, 5.588, 15.529], [-3.996, 10.376, 17.067], [-9.658, 10.369, 17.178], [1.661, 4.6, 17.044], [-3.998, 4.602, 17.05], [-4.511, 7.476, 17.108], [-4.524, 13.253, 17.168], [1.17, 1.647, 17.077], [1.165, 7.472, 17.104], [-2.832, 8.633, 17.536], [-2.832, 14.419, 17.546], [2.752, 2.892, 17.564], [2.824, 8.668, 17.562], [-5.634, 5.781, 17.495], [-5.655, 11.528, 17.478], [-11.344, 11.564, 17.535], [0.023, 5.777, 17.531], [-1.63, 6.966, 17.99], [-1.635, 12.744, 17.935], [-7.307, 12.746, 17.955], [4.021, 6.967, 18.063], [-1.152, 9.883, 17.921], [-6.829, 9.87, 17.939], [-6.855, 15.645, 17.976], [-1.136, 4.095, 17.984], [-2.725, 11.217, 19.467], [-8.405, 11.277, 19.472], [2.946, 5.406, 19.608], [-2.698, 5.473, 19.596], [-0.038, 8.471, 19.494], [-5.683, 8.443, 19.48], [-5.729, 14.143, 19.422], [-0.201, 2.646, 19.665], [-3.465, 8.927, 19.455], [-3.428, 14.641, 19.598], [2.076, 3.176, 19.473], [2.197, 9.001, 19.466], [-5.015, 5.99, 19.748], [-5.02, 11.677, 19.731], [-10.692, 11.715, 19.753], [0.705, 6.072, 19.738], [-1.207, 9.98, 21.028], [-6.894, 9.919, 20.999], [-6.794, 15.577, 21.034], [-1.134, 4.305, 20.998], [-1.408, 7.166, 21.161], [-1.556, 12.827, 20.978], [-7.16, 12.76, 20.991], [4.189, 6.842, 21.278], [-0.239, 11.549, 21.552], [-5.874, 11.42, 21.55], [5.578, 5.548, 21.582], [-0.125, 5.784, 21.571], [6.799, 13.403, 23.996], [3.062, 9.585, 23.814], [0.465, 10.092, 24.106], [4.904, 11.464, 24.338], [2.307, 12.084, 23.863], [-0.392, 12.637, 24.204], [-3.035, 13.171, 23.836], [3.615, 14.394, 22.312], [1.412, 14.544, 23.682], [-2.68, 14.379, 21.533], [-3.75, 15.656, 23.572], [-7.482, 14.208, 22.254], [3.442, 16.408, 24.028], [0.753, 16.991, 24.187], [-2.002, 17.646, 24.13], [-4.74, 18.004, 24.144], [-7.713, 18.696, 23.189], [-0.062, 19.524, 24.133], [-3.083, 20.108, 24.264], [-5.709, 20.454, 23.962], [-3.804, 22.523, 23.961], [2.726, 7.934, 26.25], [4.528, 9.868, 26.353], [1.921, 10.518, 26.332], [6.505, 11.942, 26.367], [3.744, 12.502, 26.31], [1.17, 13.049, 26.249], [-1.574, 13.603, 26.262], [5.619, 14.36, 26.185], [2.985, 14.956, 26.246], [0.269, 15.458, 26.204], [-2.394, 16.025, 26.125], [-5.125, 16.53, 26.37], [-0.753, 11.069, 26.363], [2.238, 17.442, 26.302], [-0.496, 17.956, 26.361], [-3.267, 18.533, 26.351], [-6.051, 18.924, 26.302], [-4.186, 14.142, 26.184], [-1.366, 20.479, 26.35], [-4.089, 21.084, 26.353], [-6.898, 16.478, 24.449], [6.821, 13.386, 28.572], [3.045, 9.536, 28.572], [0.348, 10.086, 28.572], [4.933, 11.461, 28.572], [2.236, 12.011, 28.572], [-0.462, 12.561, 28.572], [-3.159, 13.111, 28.572], [4.124, 13.936, 28.572], [1.427, 14.486, 28.572], [-1.271, 15.036, 28.572], [-3.968, 15.586, 28.572], [-6.666, 16.136, 28.572], [3.315, 16.412, 28.572], [0.617, 16.962, 28.572], [-2.08, 17.512, 28.572], [-4.777, 18.062, 28.572], [-7.475, 18.612, 28.572], [-0.192, 19.437, 28.572], [-2.889, 19.987, 28.572], [-5.587, 20.537, 28.572], [-3.698, 22.462, 28.572], [2.685, 8.069, 30.942], [4.574, 9.994, 30.942], [1.876, 10.544, 30.942], [6.462, 11.919, 30.942], [3.764, 12.469, 30.942], [1.067, 13.019, 30.942], [-1.63, 13.569, 30.942], [5.652, 14.394, 30.942], [2.955, 14.945, 30.942], [0.258, 15.495, 30.942], [-2.44, 16.045, 30.942], [-5.137, 16.595, 30.942], [-0.821, 11.094, 30.942], [2.146, 17.42, 30.942], [-0.552, 17.97, 30.942], [-3.249, 18.52, 30.942], [-5.946, 19.07, 30.942], [-4.328, 14.12, 30.942], [-1.361, 20.445, 30.942], [-4.058, 20.995, 30.942], [-7.834, 17.145, 30.942]]}, "structure_relaxed_by_DFT": {"cell_angstrom": [[5.665, 5.776, 0.0], [-11.329, 11.551, 0.0], [0.0, 0.0, 36.442]], "elements": ["Sc", "Sc", "Sc", "Sc", "O", "O", "O", "O", "O", "O", "O", "O", "La", "La", "La", "La", "La", "La", "La", "La", "O", "O", "O", "O", "O", "O", "O", "O", "O", "O", "O", "O", "O", "O", "O", "O", "Sc", "Sc", "Sc", "Sc", "Sc", "Sc", "Sc", "Sc", "O", "O", "O", "O", "O", "O", "O", "O", "La", "La", "La", "La", "La", "La", "La", "La", "O", "O", "O", "O", "O", "O", "O", "O", "O", "O", "O", "O", "O", "O", "O", "O", "Sc", "Sc", "Sc", "Sc", "Sc", "Sc", "Sc", "Sc", "O", "O", "O", "O", "O", "O", "O", "O", "La", "La", "La", "La", "La", "La", "La", "La", "O", "O", "O", "O", "O", "O", "O", "O", "O", "O", "O", "O", "O", "O", "O", "O", "Sc", "Sc", "Sc", "Sc", "Sc", "Sc", "Sc", "Sc", "O", "O", "O", "O", "O", "O", "O", "O", "La", "La", "La", "La", "La", "La", "La", "La", "O", "O", "O", "O", "O", "O", "O", "O", "O", "O", "O", "O", "O", "O", "O", "O", "Sc", "Sc", "Sc", "Sc", "Zn", "Zn", "Zn", "Zn", "Zn", "Zn", "Zn", "Zn", "Zn", "Zn", "Zn", "Zn", "Zn", "Zn", "Zn", "Zn", "Zn", "Zn", "Zn", "Zn", "Zn", "Zn", "Zn", "Zn", "Zn", "Zn", "Zn", "Zn", "Zn", "Zn", "Zn", "Zn", "Zn", "Zn", "Zn", "Zn", "Zn", "Zn", "Zn", "Zn", "Zn", "Zn", "Zn", "Zn", "Zn", "Zn", "Zn", "Zn", "Zn", "Zn", "Zn", "Zn", "Zn", "Zn", "Zn", "Zn", "Zn", "Zn", "Zn", "Zn", "Zn", "Zn", "Zn", "Zn", "Zn", "Zn", "Zn", "Zn", "Zn", "Zn", "Zn", "Zn", "Zn", "Zn", "Zn", "Zn", "Zn", "Zn", "Zn", "Zn", "Zn", "Zn", "Zn", "Zn"], "positions_angstrom": [[-2.924, 8.755, 5.5], [-2.924, 14.53, 5.5], [2.74, 2.979, 5.5], [2.74, 8.755, 5.5], [-4.271, 7.543, 5.837], [-4.271, 13.319, 5.837], [1.393, 1.767, 5.837], [1.393, 7.543, 5.837], [-3.883, 10.283, 5.894], [-9.547, 10.283, 5.894], [1.782, 4.508, 5.894], [-3.883, 4.508, 5.894], [-2.969, 6.034, 7.429], [-2.969, 11.81, 7.429], [-8.633, 11.81, 7.429], [2.696, 6.034, 7.429], [-5.485, 9.017, 7.424], [-5.485, 14.793, 7.424], [0.179, 3.242, 7.424], [0.179, 9.017, 7.424], [-2.118, 8.45, 7.278], [-7.783, 8.45, 7.278], [-7.783, 14.226, 7.278], [-2.118, 2.675, 7.278], [-0.705, 11.252, 7.501], [-6.37, 11.252, 7.501], [4.959, 5.476, 7.501], [-0.705, 5.476, 7.501], [-4.006, 10.343, 9.017], [-9.67, 10.343, 9.017], [1.659, 4.567, 9.017], [-4.006, 4.567, 9.017], [-4.473, 7.485, 8.992], [-4.473, 13.261, 8.992], [1.191, 1.709, 8.992], [1.191, 7.485, 8.992], [-2.798, 8.665, 9.463], [-8.462, 8.665, 9.463], [-8.462, 14.441, 9.463], [-2.798, 2.889, 9.463], [-0.055, 11.566, 9.402], [-5.719, 11.566, 9.402], [5.61, 5.791, 9.402], [-0.055, 5.791, 9.402], [-1.674, 6.984, 9.883], [-1.674, 12.759, 9.883], [-7.339, 12.759, 9.883], [3.99, 6.984, 9.883], [-1.174, 9.847, 9.923], [-6.839, 9.847, 9.923], [-6.839, 15.623, 9.923], [-1.174, 4.072, 9.923], [-2.785, 11.305, 11.47], [-8.449, 11.305, 11.47], [2.88, 5.53, 11.47], [-2.785, 5.53, 11.47], [-0.055, 8.411, 11.471], [-5.719, 8.411, 11.471], [-5.719, 14.187, 11.471], [-0.055, 2.636, 11.471], [-3.376, 8.834, 11.447], [-3.376, 14.61, 11.447], [2.289, 3.058, 11.447], [2.289, 8.834, 11.447], [-5.114, 5.961, 11.461], [-5.114, 11.737, 11.461], [-10.779, 11.737, 11.461], [0.55, 5.961, 11.461], [-1.158, 9.844, 13.063], [-6.822, 9.844, 13.063], [-6.822, 15.619, 13.063], [-1.158, 4.068, 13.063], [-1.675, 6.956, 13.063], [-1.675, 12.732, 13.063], [-7.339, 12.732, 13.063], [3.99, 6.956, 13.063], [-5.665, 5.776, 13.481], [-5.665, 11.552, 13.481], [0.0, 0.0, 13.481], [0.0, 5.776, 13.481], [-2.832, 8.664, 13.481], [-8.497, 8.664, 13.481], [2.832, 2.888, 13.481], [-2.832, 2.888, 13.481], [-4.505, 7.483, 13.906], [-4.502, 13.255, 13.922], [1.162, 1.7, 13.913], [1.165, 7.48, 13.91], [-3.996, 10.365, 13.9], [-9.661, 10.362, 13.91], [1.672, 4.592, 13.895], [-3.992, 4.592, 13.895], [-2.87, 6.019, 15.484], [-2.872, 11.791, 15.481], [-8.57, 11.809, 15.5], [2.773, 6.029, 15.487], [-5.605, 8.899, 15.481], [-5.635, 14.682, 15.496], [0.057, 3.144, 15.5], [0.06, 8.907, 15.493], [-2.284, 8.482, 15.501], [-7.96, 8.486, 15.52], [-7.956, 14.255, 15.503], [-2.268, 2.703, 15.502], [-0.534, 11.392, 15.514], [-6.206, 11.38, 15.515], [5.133, 5.59, 15.53], [-0.528, 5.611, 15.525], [-3.985, 10.376, 17.074], [-9.651, 10.364, 17.176], [1.68, 4.614, 17.066], [-3.987, 4.606, 17.053], [-4.513, 7.479, 17.124], [-4.512, 13.252, 17.161], [1.17, 1.654, 17.082], [1.163, 7.479, 17.109], [-2.834, 8.631, 17.549], [-2.83, 14.414, 17.543], [2.755, 2.886, 17.566], [2.824, 8.663, 17.551], [-5.627, 5.768, 17.504], [-5.641, 11.524, 17.484], [-11.331, 11.56, 17.528], [0.03, 5.777, 17.535], [-1.636, 6.951, 17.953], [-1.636, 12.727, 17.92], [-7.305, 12.732, 17.917], [4.014, 6.947, 18.006], [-1.152, 9.864, 17.912], [-6.829, 9.858, 17.912], [-6.845, 15.626, 17.923], [-1.131, 4.078, 17.945], [-2.722, 11.219, 19.475], [-8.403, 11.283, 19.45], [2.935, 5.428, 19.554], [-2.695, 5.472, 19.56], [-0.017, 8.463, 19.498], [-5.7, 8.422, 19.458], [-5.71, 14.153, 19.394], [-0.192, 2.638, 19.645], [-3.476, 8.909, 19.473], [-3.422, 14.617, 19.611], [2.081, 3.15, 19.476], [2.205, 8.969, 19.451], [-5.02, 5.936, 19.702], [-5.014, 11.671, 19.685], [-10.693, 11.684, 19.706], [0.686, 6.048, 19.703], [-1.237, 9.961, 21.022], [-6.91, 9.93, 20.97], [-6.844, 15.594, 20.95], [-1.15, 4.28, 20.972], [-1.445, 7.13, 21.105], [-1.519, 12.822, 20.967], [-7.144, 12.769, 20.94], [4.181, 6.847, 21.219], [-0.216, 11.514, 21.528], [-5.86, 11.419, 21.507], [5.557, 5.534, 21.539], [-0.145, 5.762, 21.553], [6.808, 13.407, 23.881], [3.039, 9.592, 23.664], [0.418, 10.05, 24.02], [4.846, 11.487, 24.27], [2.242, 12.07, 23.809], [-0.414, 12.661, 24.144], [-3.101, 13.129, 23.809], [3.504, 14.353, 22.203], [1.453, 14.573, 23.73], [-2.629, 14.375, 21.564], [-3.892, 15.601, 23.61], [-7.55, 14.236, 22.147], [3.403, 16.407, 23.929], [0.723, 16.999, 24.123], [-2.15, 17.619, 24.007], [-4.867, 18.056, 24.094], [-7.678, 18.672, 23.156], [-0.183, 19.489, 24.039], [-3.137, 20.079, 24.164], [-5.741, 20.509, 23.903], [-3.807, 22.526, 23.933], [2.739, 7.952, 26.148], [4.53, 9.921, 26.273], [1.917, 10.518, 26.204], [6.516, 11.948, 26.255], [3.752, 12.523, 26.25], [1.163, 13.046, 26.182], [-1.63, 13.599, 26.186], [5.649, 14.363, 26.136], [2.995, 14.96, 26.163], [0.237, 15.446, 26.094], [-2.442, 16.016, 26.061], [-5.193, 16.565, 26.27], [-0.761, 11.076, 26.259], [2.209, 17.434, 26.226], [-0.59, 17.965, 26.244], [-3.291, 18.527, 26.27], [-6.022, 19.018, 26.256], [-4.279, 14.132, 26.138], [-1.418, 20.515, 26.276], [-4.131, 21.077, 26.28], [-6.847, 16.313, 24.256], [6.823, 13.399, 28.459], [3.047, 9.548, 28.459], [0.35, 10.098, 28.459], [4.935, 11.474, 28.459], [2.238, 12.024, 28.459], [-0.46, 12.574, 28.459], [-3.157, 13.124, 28.459], [4.126, 13.949, 28.459], [1.428, 14.499, 28.459], [-1.269, 15.049, 28.459], [-3.966, 15.599, 28.459], [-6.664, 16.149, 28.459], [3.317, 16.424, 28.459], [0.619, 16.974, 28.459], [-2.078, 17.524, 28.459], [-4.776, 18.074, 28.459], [-7.473, 18.624, 28.459], [-0.19, 19.45, 28.459], [-2.887, 20.0, 28.459], [-5.585, 20.55, 28.459], [-3.697, 22.475, 28.459], [2.687, 8.082, 30.829], [4.576, 10.007, 30.829], [1.878, 10.557, 30.829], [6.464, 11.932, 30.829], [3.766, 12.482, 30.829], [1.069, 13.032, 30.829], [-1.629, 13.582, 30.829], [5.654, 14.407, 30.829], [2.957, 14.957, 30.829], [0.26, 15.507, 30.829], [-2.438, 16.058, 30.829], [-5.135, 16.608, 30.829], [-0.819, 11.107, 30.829], [2.148, 17.433, 30.829], [-0.55, 17.983, 30.829], [-3.247, 18.533, 30.829], [-5.944, 19.083, 30.829], [-4.326, 14.132, 30.829], [-1.359, 20.458, 30.829], [-4.056, 21.008, 30.829], [-7.833, 17.158, 30.829]]}, "notes_on_the_results": {"warnings": ["The first layer's atoms have moved sideways against one another by 0.6 Å in rms, so that layer has turned or rearranged under the rest of the film, and the results are for that structure.", "The first layer has been pulled out of shape. For 2 of its 21 Zn, the nearest atom of the film's other layers is 4.04 to 4.79 Å away, against 2.81 Å as it was laid. Parting the film just behind that layer wasn't calculated.", "The film wasn't laid on the reconstruction whose surface energy is given, but on a costlier one. On the lower one its height, its structure and any barrier could differ a good deal.", "In every placing that PET-MAD tried, some atom left its layer, so this interface is not abrupt."], "why_null": "Values of work_of_adhesion_J_per_m2, work_to_part_J_per_m2, work_to_part_before_sides_relax_J_per_m2, work_to_part_by_PET_MAD_J_per_m2, given_back_as_sides_relax_J_per_m2, contact_angle_degrees, electron_barrier_with_HSE06_edges_eV and barrier_range_over_the_middle_atoms_eV that aren't known to be sound are left out."}, "run_times": ["search of a film's placings with PET-MAD (244 atoms): 350 s on 16 vCPUs (AMD EPYC).", "r²SCAN+rVV10 relaxation of a slab (244 atoms): 1,121 s on 60 vCPUs (AMD EPYC).", "r²SCAN+rVV10 relaxation of a slab, 5 runs (84 to 160 atoms): 55 to 1,770 s each on 16 vCPUs (AMD EPYC).", "r²SCAN+rVV10 levels of a slab (244 atoms): 222 s on 60 vCPUs (AMD EPYC)."]}